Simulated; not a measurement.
{"formula": "MnFeSn4", "space_group": "I4/mcm", "property": "Bader charges", "method": {"name": "r²SCAN, with Bader's analysis of the density", "program": "our DFT code", "known_error": "In our tests on over 100 crystals, our DFT code's and VASP's mean charges of an element differed by 0.01 e in the median, and by about 0.3 e at most, in perchlorates, where our DFT code's match a calculation with all the electrons."}, "notes": ["A Bader charge is not an oxidation state: in a salt it's usually smaller, and in an alloy it also counts how the atoms share the space.", "Our own script averages the atoms' charges, and gives any maximum of the density on a bond between two like atoms of a non-metal or metalloid to those atoms.", "Electrons between the atoms, as in an electride, count as an atom's unless the density has a maximum there.", "The values leave out spin–orbit coupling.", "The remaining notes are on the crystal's structure and ground state.", "r²SCAN puts the magnetic metals Cr, Fe and Co too low in energy beside many of their compounds, so one that has been made can seem unstable, most of all where that element is among its competing phases. r²SCAN puts grey tin, the reference for Sn, about 0.1 eV per atom too far below white tin, the metal (against the real difference in Mehl et al., arXiv:2010.07168). So a metal's formation energy can be about 0.1 eV too high for each Sn atom, as our fit to measured intermetallics also finds, with a wide scatter. That changes its energy above the hull only where elemental Sn is a competing phase.", "r²SCAN can give a metal moments that are too large, or that the real one lacks, and can choose the wrong order."], "caution": "The crystal's structure or ground state is in some doubt; see the notes after the results.", "structure": {"cell": {"a": 6.628, "c": 11.24}, "sites": [["Mn", "4c", 0, 0, 0], ["Fe", "4a", 0, 0, 0.25], ["Sn", "16l", 0.1597, 0.6597, 0.1345]], "relaxed_in": "r²SCAN", "starting_structure": "a calculated one from the Alexandria database"}, "values": {"mean_charges_e": {"Mn": 0.45, "Fe": -0.09, "Sn": -0.09}, "mean_basin_volumes_Å3": {"Mn": 14.4, "Fe": 14.3, "Sn": 23.7}}, "ground_state": {"method": "r²SCAN", "program": "our DFT code", "energy_above_hull_meV_per_atom": 93, "magnetic_order": "antiferromagnetic"}, "notes_on_the_results": {"notes": ["The remaining notes are on the crystal's structure and ground state.", "Another structure of this formula, one from the Materials Project in space group I422, lies 5 meV per atom below the crystal.", "In its magnetic order, a distortion strains the crystal by up to 0.3% and shifts atoms by up to 0.02 Å, which is averaged out in the structure that is given."]}, "run_times": {"this_property": ["Our DFT code, r²SCAN single point with Bader charges (24 atoms, 216 k-points, spin-polarised): 1.8 min on 16 vCPUs (AMD EPYC)."]}}